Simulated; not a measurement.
{"formula": "Ba6Tc3O14", "space_group": "P3", "property": "relaxed structure and formation energy", "method": {"name": "r²SCAN", "program": "dft", "known_error": "On oxides and halides in our tests, it missed measured formation enthalpies by 0.07 eV per atom and volumes by 1% on average. Its competing phases and elements may have used any of our builds. Put on one zero, their energies agreed within 0.13 meV per atom in nine of ten, but about one magnetic run in fifty ended in another state."}, "notes": ["A learned potential took the relaxation's first steps, and DFT finished it. No distortion of lower symmetry was looked for, except any that an order of spins or orbitals brings, so the crystal may be unstable against one.", "The hull is built from a list of measured and predicted phases of these elements, in the same method. Most of those were relaxed by a learned potential and then loosely by DFT, which in a few left the potential's cell as it was.", "In our tests the cohesive energies of 22 transition metals missed by 0.4 eV per atom on average, and a compound carries its elements' errors in proportion.", "The density takes Tc's mass number as 98.", "A label such as Ba1 counts that element's sites, in the structure's order.", "The formation energy is relative to bcc Ba, hcp Tc and O₂ molecules.", "Our list of phases has no other structure of this formula, so none was compared.", "Technetium has no stable isotope, so this crystal is radioactive.", "r²SCAN can choose the wrong magnetic order, or give one to a crystal that really has none."], "caution": "Some of these results are doubtful; see the notes after them.", "structure": {"cell": {"a": 9.424, "c": 5.418}, "sites": [["Ba", "3d", 0.0198, 0.4469, 0], ["Ba", "3d", 0.3012, 0.2242, 0.4739], ["Tc", "1a", 0, 0, 0.0277], ["Tc", "1b", "1/3", "2/3", 0.5628], ["Tc", "1c", "2/3", "1/3", 0.6957], ["O", "1a", 0, 0, 0.6936], ["O", "1b", "1/3", "2/3", 0.2285], ["O", "3d", 0.0524, 0.1964, 0.1707], ["O", "3d", 0.1964, 0.7304, 0.6989], ["O", "3d", 0.472, 0.2701, 0.8953], ["O", "3d", 0.5307, 0.1394, 0.5016]], "relaxed_in": "r²SCAN", "before_relaxation": {"source": "a calculated one from the Alexandria database", "space_group": "P3", "cell": {"a": 9.501, "c": 5.618}, "sites": [["Ba", "3d", 0.0099, 0.4449, 0], ["Ba", "3d", 0.2955, 0.2216, 0.4765], ["Tc", "1a", 0, 0, 0.0292], ["Tc", "1b", "1/3", "2/3", 0.5701], ["Tc", "1c", "2/3", "1/3", 0.656], ["O", "1a", 0, 0, 0.7023], ["O", "1b", "1/3", "2/3", 0.2459], ["O", "3d", 0.0493, 0.1958, 0.1705], ["O", "3d", 0.1992, 0.7331, 0.7033], ["O", "3d", 0.4712, 0.2681, 0.8598], ["O", "3d", 0.5319, 0.138, 0.4629]]}}, "values": {"formation_energy_eV_per_atom": -2.419, "energy_above_hull_meV_per_atom": 80, "cohesive_energy_eV_per_atom": 5.5, "band_gap_eV": 0.24, "gap_is_direct": true, "least_direct_gap_eV": 0.24, "density_g_per_cm3": 5.35, "volume_Å3_per_atom": 18.12, "magnetic_order": "ferromagnetic", "kind_of_order_is_decided_in_this_method": false, "net_moment_μB_per_formula_unit": 5.0, "dimensions_of_bonding": 3, "is_polar": true, "nearest_neighbours_Å": {"Tc–O": 1.81, "Ba–O": 2.61}, "neighbours": {"Ba1": "8 O at 2.61 to 3.02 Å", "Ba2": "8 O (7 at 2.66 to 2.82 and 1 at 3.45 Å) and 1 Tc at 3.29 Å", "Tc1 and Tc2": "4 O at 1.81 to 1.83 Å [TcO₄ tetrahedron, angles 103 to 115°]", "Tc3": "6 O (3 at 1.94 and 3 at 1.95 Å) [TcO₆ octahedron, angles 86 to 93°]", "O1, O2, O3 and O4": "1 Tc at 1.81 to 1.83 Å and 3 Ba at 2.69 to 2.90 Å", "O5": "1 Tc at 1.95 Å and 4 Ba (3 at 2.61 to 2.70 and 1 at 3.45 Å)", "O6": "1 Tc at 1.94 Å and 4 Ba (2 at 2.66, 1 at 3.00 and 1 at 3.02 Å)"}, "shortest_distances_of_other_pairs_Å": {"Ba–Ba": 3.9}, "lowest_mixture_of_other_formulas": [{"formula": "Ba2TcO5", "space_group": "Pnma", "share_of_atoms": 0.696, "formation_energy_eV_per_atom": -2.466, "structure_is_by_analogy": true}, {"formula": "Ba2TcO4", "space_group": "I4/mmm", "share_of_atoms": 0.304, "formation_energy_eV_per_atom": -2.573, "structure_is_by_analogy": true}], "energy_above_that_mixture_meV_per_atom": 80}, "notes_on_the_results": {"notes": ["Through its 8 O, each Ba shares faces with 2 Ba and 1 Tc, edges with 4 Ba and 1 Tc, and corners with 6 Ba and 3 Tc. Through their 4 O, Tc1 and Tc2 each share edges with 3 Ba, and corners with 6 Ba. Through its 6 O, Tc3 shares faces with 6 Ba, and corners with 6 Ba.", "The magnetic order is undecided, since the lowest states are too close to rank with confidence.", "The gap depends on the order: in r²SCAN and on the same k-points, another state, with opposed spins and no net moment, has a gap that is 0.11 eV wider.", "The band gap is direct, at H. Both edges of the gap belong to the majority spin.", "Without a U, the gap in r²SCAN of a compound with moments on an open d shell can be several times too narrow."]}, "run_times": {"relaxation_and_ground_state": ["The learned potential PET-MAD, first guess at the structure, which DFT may not use (23 atoms): 20 s on 4 vCPUs (AMD EPYC).", "r²SCAN single point, 23 runs (spin-polarised): from 15 s (23 atoms, 45 k-points, light settings) to 68 s (46 atoms, 4×4×4 k-mesh) on 16 vCPUs (Intel Xeon), summing to 12 min.", "r²SCAN single point (23 atoms, 45 k-points, light settings): 72 s on 4 vCPUs (Intel Xeon).", "r²SCAN relaxation, 2 runs (23 atoms, spin-polarised): 34 s (45 k-points, 5 steps) and 1.9 min (112 k-points, 7 steps) on 16 vCPUs (Intel Xeon).", "r²SCAN single point with band energies, 2 runs (23 atoms, 128 k-points, spin-polarised): 51 s (bands at 9 k-points) and 70 s (bands at 59 k-points) on 16 vCPUs (Intel Xeon).", "Together these used 4.6 vCPU-hours."]}}